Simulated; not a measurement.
{"formula": "TiN", "space_group": "Fm-3m", "property": "the elastic constants, and the bulk, shear and Young's moduli", "method": {"name": "small strains, starting from the crystal as relaxed in r²SCAN+rVV10", "program": "our DFT code", "run_in": "r²SCAN+rVV10", "as_run": ["Our DFT code strained the relaxed crystal, in r²SCAN+rVV10."], "in_general": "The cell is strained slightly along each independent direction, its atoms are relaxed, and the elastic constants are read from the stresses, in the ground state's own method and magnetic order. The moduli are Hill's means for a dense polycrystal at 0 K. They say how a perfect crystal gives at first, and nothing of when it yields or breaks. Our DFT code, VASP or ABINIT gives the forces and stresses, and our own scripts fit the constants to them. Outside our DFT code they also relax the atoms, and they correct VASP's stress for its cutoff."}, "notes": ["Our DFT code strained the relaxed crystal, in r²SCAN+rVV10."], "values": {"bulk_modulus_in_GPa": 303, "shear_modulus_in_GPa": 206, "Young's_modulus_in_GPa": 503}, "structure": {"cell": {"a": 4.225}, "sites": [["Ti", "4a", 0, 0, 0], ["N", "4b", 0.5, 0.5, 0.5]], "relaxed_in": "r²SCAN+rVV10", "starting_structure": "a measured one from the Crystallography Open Database"}, "notes_on_the_results": {"notes": ["Elastic constants in GPa (atoms relaxed under strains of about 2%): C₁₁ = 638, C₁₂ = 135, C₄₄ = 180.", "A polycrystal, by Hill's mean: bulk modulus 303 GPa, shear modulus 206 GPa, Young's modulus 503 GPa, Poisson's ratio 0.22."]}, "run_times": {"this_calculation": ["Our DFT code, r²SCAN+rVV10 relaxation in a fixed cell for the elastic constants, 2 runs (2 atoms, 27×27×27 k-mesh, 1 step): 5 to 10 s each on 16 vCPUs."]}}